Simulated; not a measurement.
{"formula": "CsCr2TiO8", "space_group": "C2/m", "property": "plasma frequency and Fermi velocity", "method": {"name": "r²SCAN+U (U = 1 eV on Cr and 1.4 eV on Ti)", "program": "The DFT code and BoltzTraP2 26.3.1", "known_error": "In our tests on 28 metals, its plasma frequencies missed the measured ones by 13% in the median and were mostly too high, most of all in the magnets Fe and FeSn, at 1.7 and 2.6 times the measured."}, "notes": ["BoltzTraP2 interpolated the bands from 746 irreducible k-points. The sums over the Fermi surface are at 300 K, without spin–orbit coupling. The plasma frequency is Drude's, unscreened. All electrons are taken to have one mean free path λ, which isn't calculated. Correlations that make electrons heavier are left out.", "These figures depend on the U, and this method can leave a real Mott insulator metallic.", "These are the figures of the magnetic order that is given, and can change much with that order.", "The remaining notes are on the crystal's structure and ground state.", "r²SCAN+U can choose the wrong magnetic order, or give one to a crystal that really has none."], "caution": "Some of these results are doubtful; see the notes after them.", "structure": {"cell": {"a": 9.035, "b": 5.504, "c": 8.447, "beta": 94.37}, "sites": [["Cs", "2a", 0, 0, 0], ["Cr", "4i", 0.3635, 0, 0.6945], ["Ti", "2c", 0, 0, 0.5], ["O", "4i", 0.2082, 0, 0.5748], ["O", "4i", 0.3262, 0, 0.8769], ["O", "8j", 0.0387, 0.2488, 0.3423]], "relaxed_in": "r²SCAN+U (U = 1 eV on Cr and 1.4 eV on Ti)", "starting_structure": "a calculated one from the Alexandria database"}, "values": {"plasma_frequency_eV": 1.2, "rms_fermi_velocity_1e5_m_per_s": 2.52, "resistivity_times_mean_free_path_1e-16_ohm_m2": 89.0, "lowest_plasma_frequency_eV": 0.13, "highest_plasma_frequency_eV": 1.59, "resistivity_times_mean_free_path_along_best_axis_1e-16_ohm_m2": 49.0, "resistivity_times_mean_free_path_along_worst_axis_1e-16_ohm_m2": null, "spin_polarisation_of_current_percent": 100}, "ground_state": {"method": "r²SCAN+U", "program": "dft", "energy_above_hull_meV_per_atom": 55, "magnetic_order": "ferromagnetic", "kind_of_order_is_decided_in_this_method": false}, "notes_on_the_results": {"notes": ["The plasma frequency is 1.59 eV along a, 1.33 along b and 0.13 normal to the ab plane, with a root mean square of 1.20.", "The resistivity times λ is 49.0 × 10⁻¹⁶ Ω m² along a, 76.0 along b and 6900 normal to the ab plane, with a harmonic mean of 89.0. A product of over 999 isn't given as a value, since it is only rough, and the k-mesh's noise can make it far too low.", "The mean plasma frequency is 1.20 eV for the majority spin and 0.00 eV for the minority spin, which add in squares. In these sums the two spins have 0.15 and 0.00 states per eV and atom. With one relaxation time, the current's spin polarisation is 100%, in favour of the majority spin.", "A plasma frequency under 0.2 eV may be mostly the k-mesh's noise.", "The remaining notes are on the crystal's structure and ground state.", "The magnetic order is undecided, since the lowest states are too close to rank with confidence.", "The ground state's Fermi level lies about 0.5 eV above a gap of about 1.7 eV, with 1 electron between them for every 12 atoms.", "The crystal comes out as a metal with its U, which suits insulators: a U favours moments, and an order of charges or orbitals that would open a gap can be missed."]}, "run_times": {"this_property": ["r²SCAN+U single point with band energies, 5 runs (12 atoms, 480 k-points, spin-polarised): from 48 s (bands at 105 k-points) to 97 s (bands at 746 k-points) on 16 vCPUs (Intel Xeon), summing to 5.6 min.", "BoltzTraP2, band interpolation and Boltzmann transport, 3 runs (12 atoms, 5 bands): from 2 s (105 irreducible k-points) to 6 s (746 irreducible k-points) on 4 vCPUs, summing to 10 s.", "Together these used 90 vCPU-minutes."]}}